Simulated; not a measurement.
{"formula": "LiLuSe2", "space_group": "R-3m", "property": "electric field gradients and quadrupole couplings", "method": {"name": "r²SCAN", "program": "dft", "known_error": "In our tests on 74 crystals, 83 quadrupole couplings of various elements lay typically 10% from the measured ones, and within 25% four times in five, though small ones can be far off."}, "notes": ["The gradients are for atoms at rest. Vzz is the tensor's principal value of largest size. A coupling is the size of eQVzz/h, for the isotope's tabulated quadrupole moment Q (Stone, IAEA, INDC(NDS)-0833, 2021).", "Spin–orbit coupling is left out, which can move the gradients at and beside Lu. In our tests it moved some heavy elements' by next to nothing, and Bi's in Bi₂Se₃ by over half.", "The remaining notes are on the crystal's structure and ground state.", "The gap in r²SCAN is typically 20 to 30% too narrow, by our tests."], "caution": "The crystal's structure or ground state is in some doubt; see the notes after the results.", "structure": {"cell": {"a": 3.98, "c": 19.406}, "sites": [["Li", "3a", 0, 0, 0], ["Lu", "3b", 0, 0, 0.5], ["Se", "6c", 0, 0, 0.2492]], "relaxed_in": "r²SCAN", "starting_structure": "a calculated one, made by putting other elements into a structure from the Materials Project or the Crystallography Open Database and relaxing it with the learned potential PET-OMat"}, "values": {"sites": {"Li": {"Vzz_1e21_V_per_m2": 0.014, "asymmetry": 0.0, "Vzz_axis": "along c", "isotope": "7Li", "quadrupole_coupling_size_MHz": 0.013, "highest_NQR_line_MHz": 0.007}, "Lu": {"Vzz_1e21_V_per_m2": 0.31, "asymmetry": 0.0, "isotope": "175Lu", "quadrupole_coupling_size_MHz": 26.6, "highest_NQR_line_MHz": 5.69}, "Se": {"Vzz_1e21_V_per_m2": -0.35, "asymmetry": 0.0}}}, "ground_state": {"method": "r²SCAN", "program": "dft", "energy_above_hull_meV_per_atom": 0, "magnetic_order": "none"}, "notes_on_the_results": {"notes": ["The remaining notes are on the crystal's structure and ground state.", "Learned potentials relaxed some other structures of this formula and put them higher, and DFT didn't calculate them, so one may still be lower."]}, "run_times": {"this_property": ["r²SCAN single point with electric field gradients (4 atoms, 500 k-points): 7 s on 4 vCPUs (Intel Xeon)."]}}